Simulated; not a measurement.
{"formula": "Mn2GeS4", "space_group": "Pnma", "property": "surface energy and band edges", "of": {"face": "(0 1 0)", "termination": "half a plane of Mn, with S at 0.12 Å beneath it as cut"}, "method": {"name": "r²SCAN on a slab, with HSE06 for the band edges that are marked so", "program": "dft", "known_error": "Magnets with a gap are untested, and on ten faces of other crystals ionisation energies were on average 0.8 eV too low in r²SCAN and 0.4 eV off in HSE06, and up to 1.7 and 1.1 too low."}, "notes": ["The slab was started in the crystal's magnetic order, and no other was tried at the face.", "The band edges are the crystal's own, and leave out the face's states in the gap.", "The moments are sizes, for each element's outermost atoms, however deep those lie. Each is within a sphere whose radius is about 0.4 of its atom's shortest bond, so a change in that bond at the face changes the value by that alone.", "The cut leaves half of one plane on each side, and a face that ends in a whole plane can have very different values.", "The cut breaks 13.1 Mn–S (2.57 to 2.61 Å) bonds per nm², for the two new faces together.", "The slab's atoms weren't shaken in DFT, so any distortion that orders the orbitals at the face may have been missed. In our tests with a U on six faces whose ions have a choice of orbitals, shaking lowered two surface energies, by 12 and 23%.", "The slab is bare and stoichiometric. A learned potential (PET-OMat) chose its cut and starting positions, from which r²SCAN relaxed it, with its middle held. A reconstruction may have been missed.", "The remaining notes are on the crystal's structure and ground state.", "r²SCAN can choose the wrong magnetic order, or give one to a crystal that really has none."], "caution": "The crystal's structure or ground state is in some doubt; see the notes after the results.", "structure": {"cell": {"a": 12.717, "b": 7.403, "c": 6.021}, "sites": [["Mn", "4a", 0, 0, 0], ["Mn", "4c", 0.2287, 0.25, 0.4933], ["Ge", "4c", 0.4105, 0.25, 0.9146], ["S", "4c", 0.0702, 0.25, 0.7426], ["S", "4c", 0.4073, 0.25, 0.2789], ["S", "8d", 0.1677, 0.5157, 0.2495]], "relaxed_in": "r²SCAN", "starting_structure": "a calculated one from the Materials Project", "slab": {"atoms": 84, "thickness_A": 22.2, "surface_cell": {"a": 6.02, "b": 12.72, "gamma": 90.0}}}, "values": {"surface_energy_J_per_m2": 0.65, "ionisation_energy_eV": 5.04, "electron_affinity_eV": 3.92, "ionisation_energy_hse06_eV": 5.64, "electron_affinity_hse06_eV": 3.47, "gap_at_face_eV": 0.7, "filled_surface_states_above_valence_top_eV": 0.17, "empty_surface_states_below_conduction_bottom_eV": 0.26, "tensile_surface_stress_averaged_over_directions_N_per_m": -0.2, "outer_atoms_move_out_from_slab_middle_A": {"Mn": -0.3}, "moment_within_spheres_of_topmost_atoms_μB": {"Mn": 4.15}, "their_moment_within_spheres_in_the_crystal_μB": {"Mn": 4.34}}, "ground_state": {"method": "r²SCAN", "program": "dft", "energy_above_hull_meV_per_atom": 0, "magnetic_order": "antiferromagnetic"}, "notes_on_the_results": {"notes": ["Another cut of this face gives 0.71 J/m², as the mean of its two sides.", "The remaining notes are on the crystal's structure and ground state.", "Without a U, the gap in r²SCAN of a compound with moments on an open d shell can be several times too narrow."]}, "run_times": {"this_property": ["The learned potential PET-OMat, first guess at the structure, which DFT may not use (28 atoms): 12 s on 4 vCPUs (AMD EPYC).", "The learned potential PET-OMat, screening and relaxations of candidate slabs, 4 runs: from 15 s (at most 96 atoms) to 4.1 min (at most 96 atoms, 12 faces) on 16 vCPUs, summing to 6.8 min.", "r²SCAN relaxation in a fixed cell, 8 runs (spin-polarised, cell with vacuum): from 27 s (28 atoms, 9 k-points, 5 steps) to 12 min (168 atoms, 4 k-points, 6 steps) on 16 vCPUs, summing to 34 min.", "r²SCAN single point, 16 runs (spin-polarised): from 14 s (28 atoms, 24 k-points) to 3.9 min (168 atoms, 4 k-points, cell with vacuum) on 16 vCPUs, summing to 25 min.", "r²SCAN single point (28 atoms, 4 k-points, spin-polarised, cell with vacuum): 35 s on 4 vCPUs (AMD EPYC).", "r²SCAN single point with band energies, 5 runs (spin-polarised): from 8 s (28 atoms, 18 k-points, bands at 1 k-point) to 10 min (168 atoms, 4 k-points, bands at 14 k-points, cell with vacuum) on 16 vCPUs (AMD EPYC), summing to 25 min.", "HSE06 single point with band energies (28 atoms, 18 k-points, bands at 3 k-points, spin-polarised): 33 s on 32 vCPUs (AMD EPYC).", "HSE06 single point, 3 runs (spin-polarised, cell with vacuum): from 55 s (28 atoms, 4 k-points) to 6.3 min (56 atoms, 6 k-points) on 16 vCPUs (AMD EPYC), summing to 13 min.", "HSE06 single point, out of memory (112 atoms, 4 k-points, spin-polarised, cell with vacuum): 27 s on 16 vCPUs (AMD EPYC).", "Together these used 28 vCPU-hours.", "These runs were for 4 cuts of its faces together."]}}